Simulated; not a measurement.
{"formula": "C18H16N2O4", "space_group": "P-1", "property": "spin–orbit splittings at the band edges", "method": {"name": "r²SCAN with spin–orbit coupling", "program": "dft", "known_error": "In our tests on 11 semiconductors with no atom heavier than tellurium, r²SCAN's split-off energies were typically 5% under the measured ones (in Carrier and Wei, arXiv:cond-mat/0403409), while its gaps are usually too narrow, and its spin splittings have had only one test against measurement (Sakano et al., arXiv:1205.3005)."}, "notes": ["The bands, and so the gap, were made self-consistent with spin–orbit coupling, with no atom moved.", "The crystal has an inversion, which with time reversal keeps every level twofold, so no band's spins are split.", "Coordinates of k are in the reciprocal axes of the conventional cell.", "The remaining notes are on the crystal's structure and ground state.", "In a crystal of molecules, the gap in r²SCAN+rVV10 was typically 35 to 45% narrower than by G₀W₀ in our tests."], "values": {"r²SCAN_gap_without_the_coupling_eV": 2.72, "r²SCAN_gap_with_the_coupling_eV": 2.72, "valence_top_at": "zone-boundary point k = (0.5, 0, 0)", "conduction_bottom_at": "near k = (−0.03, 0.22, 0.44)", "valence_spin_splitting_meV": 0, "valence_spin_splitting_coefficient_α_eV_Å": 0, "conduction_spin_splitting_meV": 0, "conduction_spin_splitting_coefficient_α_eV_Å": 0}, "structure": {"cell": {"a": 5.744, "b": 7.745, "c": 8.675, "alpha": 81.66, "beta": 76.45, "gamma": 78.28}, "sites": [["C", "2i", 0.0209, 0.4375, 0.4496], ["C", "2i", 0.0688, 0.1416, 0.7716], ["C", "2i", 0.2346, 0.4034, 0.3227], ["C", "2i", 0.2441, 0.279, 0.2183], ["C", "2i", 0.3206, 0.0964, 0.6809], ["C", "2i", 0.363, 0.5619, 0.8203], ["C", "2i", 0.3768, 0.0207, 0.5438], ["C", "2i", 0.4381, 0.4856, 0.2995], ["C", "2i", 0.4505, 0.2406, 0.1007], ["H", "2i", 0.1104, 0.6493, 0.5379], ["H", "2i", 0.095, 0.2084, 0.2311], ["H", "2i", 0.1184, 0.7434, 0.0362], ["H", "2i", 0.204, 0.4995, 0.8412], ["H", "2i", 0.2332, 0.99, 0.4951], ["H", "2i", 0.4636, 0.127, 0.7295], ["H", "2i", 0.4433, 0.5852, 0.3737], ["H", "2i", 0.4615, 0.1455, 0.018], ["O", "2i", 0.06, 0.2215, 0.898], ["O", "2i", 0.1106, 0.8903, 0.2653], ["N", "2i", 0.355, 0.6833, 0.9178]], "relaxed_in": "r²SCAN+rVV10", "starting_structure": "a measured one from the Crystallography Open Database"}, "ground_state": {"method": "r²SCAN+rVV10", "program": "dft", "energy_above_hull_meV_per_atom": 213, "magnetic_order": "none"}, "notes_on_the_results": {"notes": ["Without the coupling, neither edge is a threefold level that lies clear of the other bands, so no split-off energy is given.", "The remaining notes are on the crystal's structure and ground state.", "Its volume ends 8% smaller than in the measured structure from which it began. The calculation leaves out thermal and zero-point expansion."]}, "run_times": {"this_property": ["r²SCAN single point, 2 runs (40 atoms): 5 s (32 k-points) and 10 s (120 k-points) on 16 vCPUs (AMD EPYC).", "r²SCAN single point with band energies, 3 runs (40 atoms, 32 k-points): from 6 s (bands at 55 k-points) to 11 s (bands at 130 k-points) on 16 vCPUs (AMD EPYC), summing to 26 s.", "r²SCAN+SOC single point with band energies (40 atoms, 32 k-points, with a search for the band edges over many further k-points): 13 s on 16 vCPUs (AMD EPYC).", "Together these used 14 vCPU-minutes."]}}